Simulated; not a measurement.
{"material": "amorphous Y₀.₅Zr₀.₅O₁.₅N₀.₁₇ on GaN", "family": "amorphous insulators on GaN and silicon carbide", "design": {"channel": "GaN", "host": "Zr", "guest": "Y", "share": 0.5, "nitrogen": 0.1}, "what": "one periodic stack of amorphous Y₀.₅Zr₀.₅O₁.₅N₀.₁₇ and GaN(0001), with two interfaces", "formula": "Ga120Y20Zr20H18N128O67", "method": "Quenched from the melt with the learned potential PET-MAD, and partly relaxed in r²SCAN with the channel's inner planes held. The barriers use this stack's line-up, HSE06 edges for the channel, and dielectric-dependent PBE0 edges for the vibrating glass. The channel is two mirrored halves, whose backs are capped with hydrogen and face each other across a gap.", "check_against_measurements": {"summary": "Barriers for holes were compared with 18 photoemission values from three groups, mostly of simple oxides on GaN. A change of insulator within one group's values was 0.63 eV off, against 1.03 eV for predicting no change, but among the metal oxides alone it was hardly better than predicting no change. Barriers for electrons failed the same check (1.6 eV off, no better than no change), and oxynitrides, the interface's own dipole and the other properties are unchecked.", "properties": {"barrier for holes": {"bar": "missed, with an error in a change of 0.63 eV, where 0.5 was allowed and predicting no change gives 1.03", "least_change_taken_as_resolved": "0.65 eV"}}, "failed": {"barrier for electrons": "an error in a change of 1.63 eV, against a bar of 0.50 and 1.60 for predicting no change"}}, "known_limit": "Against 12 measured cases on GaN and SiC, ten of this method's conduction edges were within about 0.8 eV, as often high as low. MgO's was about 3 eV too low, and that of an oxide of Al and Ti 1.5 eV too high. So a change in the barrier for electrons between insulators was no better than predicting none.", "caveats": ["By our own rule, a cell is partly crystallised if its cations' strongest Bragg peak is over half a perfect crystal's. Glassy ones have 0.15 to 0.4 of it, and some lie between.", "The hybrid's gaps of these glasses can miss those of real films by about 2 eV either way. Silica's is 9.9 eV against a measured 8.9 (Afanas'ev and Stesmans, 2000), and MgO's barriers on GaN are 2.3 eV for holes and 0.1 for electrons, against a measured 1.2 and 2.8 (Supardan and colleagues, 2019)."], "against_photoemission": "This very pair wasn't compared. In the check's ZrO₂ on GaN, the insulator's conduction edge over the channel's valence edge is 0.32 eV below one group's measured value, and the barrier for holes is 0.75 eV above one group's measured value. Nitrogen moves the valence edge, and this design may miss by another amount.", "quench_ps": 13.8, "partly_crystallised": false, "strongest_bragg_peak_of_the_cations": 0.42, "barriers_ev": {"electrons": 1.24, "holes": 0.538}, "r2scan_gap_at_one_k_point_ev": 2.049, "largest_force_left_ev_angstrom": 0.114, "structure_from_learned_potential": {"lattice_angstrom": [[9.567, 5.524, 0.0], [-9.567, 5.524, 0.0], [0.0, 0.0, 45.246]], "sites_fractional": [["Ga", 0.0023, 0.4991, 0.6195], ["Ga", 0.1766, 0.8364, 0.6191], ["Ga", 0.0029, 0.0022, 0.6192], ["Ga", 0.17, 0.3398, 0.6228], ["Ga", 0.3368, 0.6703, 0.6214], ["Ga", 0.3375, 0.1687, 0.6189], ["Ga", 0.4966, 0.5012, 0.6226], ["Ga", 0.6657, 0.8349, 0.6209], ["Ga", 0.5051, 0.0051, 0.6181], ["Ga", 0.6697, 0.3364, 0.6193], ["Ga", 0.837, 0.6681, 0.6185], ["Ga", 0.8371, 0.1682, 0.62], ["N", 0.1692, 0.665, 0.606], ["N", 0.3396, 0.0056, 0.6045], ["N", 0.1704, 0.1716, 0.6071], ["N", 0.3344, 0.5031, 0.6065], ["N", 0.5017, 0.8358, 0.606], ["N", 0.5028, 0.3386, 0.6066], ["N", 0.667, 0.6676, 0.6074], ["N", 0.8336, 0.9987, 0.6062], ["N", 0.673, 0.1718, 0.6055], ["N", 0.836, 0.5014, 0.6055], ["N", 0.0047, 0.8355, 0.606], ["N", 0.0034, 0.3333, 0.6058], ["Ga", 0.1673, 0.666, 0.5628], ["Ga", 0.3341, 0.0008, 0.562], ["Ga", 0.1672, 0.1681, 0.5631], ["Ga", 0.3333, 0.5002, 0.5634], ["Ga", 0.4999, 0.8329, 0.5627], ["Ga", 0.5005, 0.3348, 0.563], ["Ga", 0.6658, 0.6664, 0.5634], ["Ga", 0.8329, 0.9996, 0.5628], ["Ga", 0.668, 0.1676, 0.5624], ["Ga", 0.8339, 0.4999, 0.5624], ["Ga", 0.0009, 0.8338, 0.5626], ["Ga", 0.0009, 0.3332, 0.5629], ["N", 0.0, 0.5, 0.5486], ["N", 0.1667, 0.8333, 0.5486], ["N", 0.0, 0.0, 0.5486], ["N", 0.1667, 0.3333, 0.5486], ["N", 0.3333, 0.6667, 0.5486], ["N", 0.3333, 0.1667, 0.5486], ["N", 0.5, 0.5, 0.5486], ["N", 0.6667, 0.8333, 0.5486], ["N", 0.5, 0.0, 0.5486], ["N", 0.6667, 0.3333, 0.5486], ["N", 0.8333, 0.6667, 0.5486], ["N", 0.8333, 0.1667, 0.5486], ["Ga", 0.0, 0.5, 0.5053], ["Ga", 0.1667, 0.8333, 0.5053], ["Ga", 0.0, 0.0, 0.5053], ["Ga", 0.1667, 0.3333, 0.5053], ["Ga", 0.3333, 0.6667, 0.5053], ["Ga", 0.3333, 0.1667, 0.5053], ["Ga", 0.5, 0.5, 0.5053], ["Ga", 0.6667, 0.8333, 0.5053], ["Ga", 0.5, 0.0, 0.5053], ["Ga", 0.6667, 0.3333, 0.5053], ["Ga", 0.8333, 0.6667, 0.5053], ["Ga", 0.8333, 0.1667, 0.5053], ["N", 0.1667, 0.6667, 0.4912], ["N", 0.3333, 1.0, 0.4912], ["N", 0.1667, 0.1667, 0.4912], ["N", 0.3333, 0.5, 0.4912], ["N", 0.5, 0.8333, 0.4912], ["N", 0.5, 0.3333, 0.4912], ["N", 0.6667, 0.6667, 0.4912], ["N", 0.8333, 1.0, 0.4912], ["N", 0.6667, 0.1667, 0.4912], ["N", 0.8333, 0.5, 0.4912], ["N", 0.0, 0.8333, 0.4912], ["N", 1.0, 0.3333, 0.4912], ["Ga", 0.1667, 0.6667, 0.4479], ["Ga", 0.3333, 1.0, 0.4479], ["Ga", 0.1667, 0.1667, 0.4479], ["Ga", 0.3333, 0.5, 0.4479], ["Ga", 0.5, 0.8333, 0.4479], ["Ga", 0.5, 0.3333, 0.4479], ["Ga", 0.6667, 0.6667, 0.4479], ["Ga", 0.8333, 1.0, 0.4479], ["Ga", 0.6667, 0.1667, 0.4479], ["Ga", 0.8333, 0.5, 0.4479], ["Ga", 0.0, 0.8333, 0.4479], ["Ga", 1.0, 0.3333, 0.4479], ["N", 0.0, 0.5, 0.4338], ["N", 0.1667, 0.8333, 0.4338], ["N", 0.0, 0.0, 0.4338], ["N", 0.1667, 0.3333, 0.4338], ["N", 0.3333, 0.6667, 0.4338], ["N", 0.3333, 0.1667, 0.4338], ["N", 0.5, 0.5, 0.4338], ["N", 0.6667, 0.8333, 0.4338], ["N", 0.5, 0.0, 0.4338], ["N", 0.6667, 0.3333, 0.4338], ["N", 0.8333, 0.6667, 0.4338], ["N", 0.8333, 0.1667, 0.4338], ["Ga", 0.0, 0.5, 0.3905], ["Ga", 0.1667, 0.8333, 0.3905], ["Ga", 0.0, 0.0, 0.3905], ["Ga", 0.1667, 0.3333, 0.3905], ["Ga", 0.3333, 0.6667, 0.3905], ["Ga", 0.3333, 0.1667, 0.3905], ["Ga", 0.5, 0.5, 0.3905], ["Ga", 0.6667, 0.8333, 0.3905], ["Ga", 0.5, 0.0, 0.3905], ["Ga", 0.6667, 0.3333, 0.3905], ["Ga", 0.8333, 0.6667, 0.3905], ["Ga", 0.8333, 0.1667, 0.3905], ["N", 0.1667, 0.6667, 0.3764], ["N", 0.3333, 1.0, 0.3764], ["N", 0.1667, 0.1667, 0.3764], ["N", 0.3333, 0.5, 0.3764], ["N", 0.5, 0.8333, 0.3764], ["N", 0.5, 0.3333, 0.3764], ["N", 0.6667, 0.6667, 0.3764], ["N", 0.8333, 1.0, 0.3764], ["N", 0.6667, 0.1667, 0.3764], ["N", 0.8333, 0.5, 0.3764], ["N", 0.0, 0.8333, 0.3764], ["N", 1.0, 0.3333, 0.3764], ["H", 0.3333, 1.0, 0.3538], ["H", 0.1667, 0.1667, 0.3538], ["H", 0.3333, 0.5, 0.3538], ["H", 0.5, 0.8333, 0.3538], ["H", 0.6667, 0.6667, 0.3538], ["H", 0.6667, 0.1667, 0.3538], ["H", 0.8333, 0.5, 0.3538], ["H", 0.0, 0.8333, 0.3538], ["H", 1.0, 0.3333, 0.3538], ["Ga", 0.9973, 0.4987, 0.0011], ["Ga", 0.1571, 0.8282, 0.9999], ["Ga", 0.0001, 0.0019, 0.0002], ["Ga", 0.1664, 0.337, 0.0005], ["Ga", 0.3326, 0.6702, 0.9995], ["Ga", 0.3342, 0.1736, 0.9989], ["Ga", 0.4972, 0.5057, 0.0008], ["Ga", 0.6652, 0.8371, 0.9989], ["Ga", 0.498, 0.0056, 0.999], ["Ga", 0.6674, 0.3353, 0.0007], ["Ga", 0.8277, 0.6681, 0.0004], ["Ga", 0.8306, 0.166, 0.9995], ["N", 0.1649, 0.6667, 0.0137], ["N", 0.3269, 0.9995, 0.0123], ["N", 0.1669, 0.1703, 0.0136], ["N", 0.3307, 0.5039, 0.0147], ["N", 0.4984, 0.8381, 0.0132], ["N", 0.5009, 0.3386, 0.0139], ["N", 0.6636, 0.6709, 0.014], ["N", 0.8322, 0.0011, 0.0142], ["N", 0.6646, 0.1674, 0.0143], ["N", 0.8326, 0.5025, 0.0145], ["N", 0.9959, 0.8334, 0.0144], ["N", 0.9977, 0.333, 0.0143], ["Ga", 0.1669, 0.6668, 0.0573], ["Ga", 0.3326, 1.0, 0.0566], ["Ga", 0.1668, 0.1671, 0.0571], ["Ga", 0.333, 0.5006, 0.0576], ["Ga", 0.5002, 0.8342, 0.0568], ["Ga", 0.5001, 0.3339, 0.0572], ["Ga", 0.6665, 0.6677, 0.0573], ["Ga", 0.8331, 0.0, 0.0571], ["Ga", 0.6665, 0.1664, 0.0574], ["Ga", 0.8332, 0.5003, 0.0576], ["Ga", 0.9996, 0.8334, 0.0574], ["Ga", 0.9996, 0.3329, 0.0574], ["N", 0.0, 0.5, 0.0715], ["N", 0.1667, 0.8333, 0.0715], ["N", 0.0, 0.0, 0.0715], ["N", 0.1667, 0.3333, 0.0715], ["N", 0.3333, 0.6667, 0.0715], ["N", 0.3333, 0.1667, 0.0715], ["N", 0.5, 0.5, 0.0715], ["N", 0.6667, 0.8333, 0.0715], ["N", 0.5, 0.0, 0.0715], ["N", 0.6667, 0.3333, 0.0715], ["N", 0.8333, 0.6667, 0.0715], ["N", 0.8333, 0.1667, 0.0715], ["Ga", 0.0, 0.5, 0.1148], ["Ga", 0.1667, 0.8333, 0.1148], ["Ga", 0.0, 0.0, 0.1148], ["Ga", 0.1667, 0.3333, 0.1148], ["Ga", 0.3333, 0.6667, 0.1148], ["Ga", 0.3333, 0.1667, 0.1148], ["Ga", 0.5, 0.5, 0.1148], ["Ga", 0.6667, 0.8333, 0.1148], ["Ga", 0.5, 0.0, 0.1148], ["Ga", 0.6667, 0.3333, 0.1148], ["Ga", 0.8333, 0.6667, 0.1148], ["Ga", 0.8333, 0.1667, 0.1148], ["N", 0.1667, 0.6667, 0.129], ["N", 0.3333, 1.0, 0.129], ["N", 0.1667, 0.1667, 0.129], ["N", 0.3333, 0.5, 0.129], ["N", 0.5, 0.8333, 0.129], ["N", 0.5, 0.3333, 0.129], ["N", 0.6667, 0.6667, 0.129], ["N", 0.8333, 1.0, 0.129], ["N", 0.6667, 0.1667, 0.129], ["N", 0.8333, 0.5, 0.129], ["N", 0.0, 0.8333, 0.129], ["N", 1.0, 0.3333, 0.129], ["Ga", 0.1667, 0.6667, 0.1722], ["Ga", 0.3333, 1.0, 0.1722], ["Ga", 0.1667, 0.1667, 0.1722], ["Ga", 0.3333, 0.5, 0.1722], ["Ga", 0.5, 0.8333, 0.1722], ["Ga", 0.5, 0.3333, 0.1722], ["Ga", 0.6667, 0.6667, 0.1722], ["Ga", 0.8333, 1.0, 0.1722], ["Ga", 0.6667, 0.1667, 0.1722], ["Ga", 0.8333, 0.5, 0.1722], ["Ga", 0.0, 0.8333, 0.1722], ["Ga", 1.0, 0.3333, 0.1722], ["N", 0.0, 0.5, 0.1863], ["N", 0.1667, 0.8333, 0.1863], ["N", 0.0, 0.0, 0.1863], ["N", 0.1667, 0.3333, 0.1863], ["N", 0.3333, 0.6667, 0.1863], ["N", 0.3333, 0.1667, 0.1863], ["N", 0.5, 0.5, 0.1863], ["N", 0.6667, 0.8333, 0.1863], ["N", 0.5, 0.0, 0.1863], ["N", 0.6667, 0.3333, 0.1863], ["N", 0.8333, 0.6667, 0.1863], ["N", 0.8333, 0.1667, 0.1863], ["Ga", 0.0, 0.5, 0.2296], ["Ga", 0.1667, 0.8333, 0.2296], ["Ga", 0.0, 0.0, 0.2296], ["Ga", 0.1667, 0.3333, 0.2296], ["Ga", 0.3333, 0.6667, 0.2296], ["Ga", 0.3333, 0.1667, 0.2296], ["Ga", 0.5, 0.5, 0.2296], ["Ga", 0.6667, 0.8333, 0.2296], ["Ga", 0.5, 0.0, 0.2296], ["Ga", 0.6667, 0.3333, 0.2296], ["Ga", 0.8333, 0.6667, 0.2296], ["Ga", 0.8333, 0.1667, 0.2296], ["N", 0.1667, 0.6667, 0.2438], ["N", 0.3333, 1.0, 0.2438], ["N", 0.1667, 0.1667, 0.2438], ["N", 0.3333, 0.5, 0.2438], ["N", 0.5, 0.8333, 0.2438], ["N", 0.5, 0.3333, 0.2438], ["N", 0.6667, 0.6667, 0.2438], ["N", 0.8333, 1.0, 0.2438], ["N", 0.6667, 0.1667, 0.2438], ["N", 0.8333, 0.5, 0.2438], ["N", 0.0, 0.8333, 0.2438], ["N", 1.0, 0.3333, 0.2438], ["H", 0.3333, 1.0, 0.2663], ["H", 0.1667, 0.1667, 0.2663], ["H", 0.3333, 0.5, 0.2663], ["H", 0.5, 0.8333, 0.2663], ["H", 0.6667, 0.6667, 0.2663], ["H", 0.6667, 0.1667, 0.2663], ["H", 0.8333, 0.5, 0.2663], ["H", 0.0, 0.8333, 0.2663], ["H", 1.0, 0.3333, 0.2663], ["O", 0.6969, 0.5042, 0.7165], ["Y", 0.5241, 0.373, 0.9339], ["Zr", 0.6758, 0.1839, 0.9319], ["O", 0.2811, 0.1742, 0.7765], ["Zr", 0.9556, 0.6355, 0.9376], ["O", 0.0157, 0.6746, 0.8946], ["O", 0.4786, 0.5118, 0.9599], ["Y", 0.8063, 0.8955, 0.8137], ["O", 0.8435, 0.6581, 0.6602], ["O", 0.4198, 0.9903, 0.709], ["O", 0.9928, 0.6511, 0.7108], ["O", 0.6717, 0.9711, 0.715], ["Y", 0.3353, 0.0345, 0.7495], ["O", 0.9966, 0.9958, 0.9596], ["Zr", 0.0424, 0.5131, 0.8747], ["N", 0.398, 0.4841, 0.774], ["O", 0.8385, 0.3437, 0.7119], ["Y", 0.1789, 0.2528, 0.8782], ["O", 0.4081, 0.8924, 0.8396], ["O", 0.9763, 0.471, 0.6602], ["O", 0.1661, 0.9343, 0.8349], ["O", 0.6266, 0.4688, 0.8438], ["Y", 0.7322, 0.3497, 0.7529], ["Zr", 0.6968, 0.3624, 0.8718], ["O", 0.4646, 0.6827, 0.898], ["N", 0.9955, 0.0456, 0.8479], ["Zr", 0.4838, 0.8682, 0.6902], ["Y", 0.6728, 0.6605, 0.6883], ["O", 0.6657, 0.3352, 0.6612], ["O", 0.1474, 0.458, 0.7196], ["O", 0.6861, 0.0211, 0.9082], ["Y", 0.8341, 0.1182, 0.8684], ["O", 0.9201, 0.4993, 0.7794], ["O", 0.0316, 0.3288, 0.8583], ["O", 0.3629, 0.9147, 0.9023], ["N", 0.9799, 0.1541, 0.7149], ["Zr", 0.9697, 0.8698, 0.7512], ["O", 0.8319, 0.7473, 0.7822], ["O", 0.1228, 0.8214, 0.7654], ["O", 0.5137, 0.6136, 0.7215], ["O", 0.2073, 0.847, 0.6581], ["Y", 0.2697, 0.9953, 0.9345], ["N", 0.8328, 0.1695, 0.9575], ["O", 0.6691, 0.8555, 0.9578], ["O", 0.3634, 0.3877, 0.9053], ["O", 0.1889, 0.0438, 0.8933], ["O", 0.353, 0.7202, 0.7201], ["Y", 0.5911, 0.0331, 0.81], ["Y", 0.6574, 0.65, 0.8742], ["N", 0.1747, 0.3573, 0.6651], ["Y", 0.1879, 0.1747, 0.6881], ["O", 0.1535, 0.294, 0.8066], ["Y", 0.9826, 0.3494, 0.8106], ["Zr", 0.1551, 0.1132, 0.8133], ["O", 0.3441, 0.6777, 0.9582], ["O", 0.1244, 0.8009, 0.9579], ["O", 0.8409, 0.7446, 0.8438], ["Zr", 0.5054, 0.1709, 0.6842], ["Zr", 0.8379, 0.4942, 0.6865], ["O", 0.6687, 0.3274, 0.9596], ["Y", 0.4492, 0.7057, 0.762], ["Y", 0.1656, 0.3003, 0.7565], ["N", 0.8578, 0.8409, 0.7131], ["Zr", 0.9934, 0.3199, 0.6888], ["O", 0.2057, 0.6314, 0.8477], ["Y", 0.1026, 0.6079, 0.7455], ["Y", 0.0488, 0.8352, 0.684], ["O", 0.6019, 0.182, 0.8468], ["Y", 0.2251, 0.7932, 0.8082], ["Zr", 0.9938, 0.3277, 0.9343], ["O", 0.8557, 0.159, 0.6606], ["O", 0.8817, 0.4613, 0.8437], ["Zr", 0.4483, 0.414, 0.8112], ["O", 0.6619, 0.8385, 0.663], ["O", 0.9558, 0.2739, 0.7652], ["O", 0.4952, 0.0216, 0.9573], ["O", 0.8448, 0.8543, 0.8996], ["O", 0.538, 0.2166, 0.9025], ["O", 0.3646, 0.6871, 0.6626], ["Zr", 0.0087, 0.8947, 0.8696], ["O", 0.9915, 0.4961, 0.9591], ["O", 0.5306, 0.0257, 0.6589], ["Zr", 0.8408, 0.9914, 0.6884], ["O", 0.5043, 0.2437, 0.7264], ["O", 0.6936, 0.5088, 0.9013], ["O", 0.3215, 0.2346, 0.8409], ["O", 0.8185, 0.1317, 0.8193], ["O", 0.9885, 0.165, 0.9083], ["Zr", 0.8041, 0.0783, 0.7533], ["Zr", 0.5045, 0.4351, 0.7426], ["N", 0.6033, 0.4179, 0.7825], ["O", 0.4648, 0.5849, 0.838], ["O", 0.3492, 0.1876, 0.9583], ["O", 0.0071, 0.9996, 0.6608], ["O", 0.353, 0.1698, 0.6611], ["O", 0.1539, 0.0002, 0.7197], ["O", 0.8182, 0.6561, 0.9596], ["O", 0.2409, 0.6344, 0.7817], ["O", 0.4021, 0.9364, 0.7819], ["O", 0.3169, 0.3441, 0.718], ["Y", 0.4893, 0.8524, 0.9295], ["O", 0.6735, 0.1441, 0.7659], ["Zr", 0.3267, 0.5253, 0.6922], ["Zr", 0.8465, 0.9801, 0.9344], ["Zr", 0.4244, 0.7268, 0.8562], ["O", 0.1711, 0.3668, 0.9592], ["O", 0.1592, 0.4804, 0.9068], ["O", 0.9754, 0.0296, 0.7766], ["Zr", 0.331, 0.5147, 0.9329], ["Y", 0.8006, 0.5678, 0.8092], ["N", 0.8444, 0.3372, 0.9029], ["Y", 0.3804, 0.0524, 0.8656], ["O", 0.4831, 0.5118, 0.6635], ["O", 0.6385, 0.8671, 0.8473], ["O", 0.6618, 0.8983, 0.7791]]}, "structure_after_r2scan": {"lattice_angstrom": [[9.567, 5.524, 0.0], [-9.567, 5.524, 0.0], [0.0, 0.0, 45.246]], "sites_fractional": [["Ga", 0.0015, 0.4977, 0.62], ["Ga", 0.1761, 0.8342, 0.6192], ["Ga", 0.0021, 0.0004, 0.6194], ["Ga", 0.1694, 0.3384, 0.6232], ["Ga", 0.3365, 0.6684, 0.6213], ["Ga", 0.3363, 0.1667, 0.6191], ["Ga", 0.4959, 0.4995, 0.6227], ["Ga", 0.6652, 0.8333, 0.621], ["Ga", 0.5046, 0.0034, 0.6182], ["Ga", 0.6691, 0.3342, 0.62], ["Ga", 0.836, 0.6661, 0.6188], ["Ga", 0.8363, 0.1669, 0.6204], ["N", 0.1687, 0.6629, 0.606], ["N", 0.339, 0.0039, 0.6046], ["N", 0.1696, 0.1698, 0.6071], ["N", 0.3342, 0.5016, 0.6064], ["N", 0.5015, 0.8344, 0.6059], ["N", 0.5025, 0.3367, 0.6068], ["N", 0.6666, 0.6661, 0.6074], ["N", 0.8333, 0.9979, 0.6063], ["N", 0.6724, 0.1706, 0.6056], ["N", 0.835, 0.4995, 0.6058], ["N", 0.004, 0.8337, 0.6061], ["N", 0.0025, 0.3322, 0.606], ["Ga", 0.1672, 0.6657, 0.563], ["Ga", 0.3341, 0.0007, 0.5621], ["Ga", 0.1672, 0.1681, 0.5633], ["Ga", 0.333, 0.5, 0.5635], ["Ga", 0.4999, 0.8329, 0.5628], ["Ga", 0.5006, 0.3346, 0.5632], ["Ga", 0.6659, 0.6663, 0.5635], ["Ga", 0.8329, 0.9996, 0.563], ["Ga", 0.668, 0.1676, 0.5626], ["Ga", 0.8337, 0.4996, 0.5627], ["Ga", 0.0007, 0.8335, 0.5628], ["Ga", 0.0009, 0.3331, 0.5632], ["N", 0.0, 0.5, 0.5486], ["N", 0.1667, 0.8333, 0.5486], ["N", 0.0, 0.0, 0.5486], ["N", 0.1667, 0.3333, 0.5486], ["N", 0.3333, 0.6667, 0.5486], ["N", 0.3333, 0.1667, 0.5486], ["N", 0.5, 0.5, 0.5486], ["N", 0.6667, 0.8333, 0.5486], ["N", 0.5, 0.0, 0.5486], ["N", 0.6667, 0.3333, 0.5486], ["N", 0.8333, 0.6667, 0.5486], ["N", 0.8333, 0.1667, 0.5486], ["Ga", 0.0, 0.5, 0.5053], ["Ga", 0.1667, 0.8333, 0.5053], ["Ga", 0.0, 0.0, 0.5053], ["Ga", 0.1667, 0.3333, 0.5053], ["Ga", 0.3333, 0.6667, 0.5053], ["Ga", 0.3333, 0.1667, 0.5053], ["Ga", 0.5, 0.5, 0.5053], ["Ga", 0.6667, 0.8333, 0.5053], ["Ga", 0.5, 0.0, 0.5053], ["Ga", 0.6667, 0.3333, 0.5053], ["Ga", 0.8333, 0.6667, 0.5053], ["Ga", 0.8333, 0.1667, 0.5053], ["N", 0.1667, 0.6667, 0.4912], ["N", 0.3333, 1.0, 0.4912], ["N", 0.1667, 0.1667, 0.4912], ["N", 0.3333, 0.5, 0.4912], ["N", 0.5, 0.8333, 0.4912], ["N", 0.5, 0.3333, 0.4912], ["N", 0.6667, 0.6667, 0.4912], ["N", 0.8333, 1.0, 0.4912], ["N", 0.6667, 0.1667, 0.4912], ["N", 0.8333, 0.5, 0.4912], ["N", 0.0, 0.8333, 0.4912], ["N", 1.0, 0.3333, 0.4912], ["Ga", 0.1667, 0.6667, 0.4479], ["Ga", 0.3333, 1.0, 0.4479], ["Ga", 0.1667, 0.1667, 0.4479], ["Ga", 0.3333, 0.5, 0.4479], ["Ga", 0.5, 0.8333, 0.4479], ["Ga", 0.5, 0.3333, 0.4479], ["Ga", 0.6667, 0.6667, 0.4479], ["Ga", 0.8333, 1.0, 0.4479], ["Ga", 0.6667, 0.1667, 0.4479], ["Ga", 0.8333, 0.5, 0.4479], ["Ga", 0.0, 0.8333, 0.4479], ["Ga", 1.0, 0.3333, 0.4479], ["N", 0.0, 0.5, 0.4338], ["N", 0.1667, 0.8333, 0.4338], ["N", 0.0, 0.0, 0.4338], ["N", 0.1667, 0.3333, 0.4338], ["N", 0.3333, 0.6667, 0.4338], ["N", 0.3333, 0.1667, 0.4338], ["N", 0.5, 0.5, 0.4338], ["N", 0.6667, 0.8333, 0.4338], ["N", 0.5, 0.0, 0.4338], ["N", 0.6667, 0.3333, 0.4338], ["N", 0.8333, 0.6667, 0.4338], ["N", 0.8333, 0.1667, 0.4338], ["Ga", 0.0, 0.5, 0.3905], ["Ga", 0.1667, 0.8333, 0.3905], ["Ga", 0.0, 0.0, 0.3905], ["Ga", 0.1667, 0.3333, 0.3905], ["Ga", 0.3333, 0.6667, 0.3905], ["Ga", 0.3333, 0.1667, 0.3905], ["Ga", 0.5, 0.5, 0.3905], ["Ga", 0.6667, 0.8333, 0.3905], ["Ga", 0.5, 0.0, 0.3905], ["Ga", 0.6667, 0.3333, 0.3905], ["Ga", 0.8333, 0.6667, 0.3905], ["Ga", 0.8333, 0.1667, 0.3905], ["N", 0.1667, 0.6667, 0.3764], ["N", 0.3333, 1.0, 0.3764], ["N", 0.1667, 0.1667, 0.3764], ["N", 0.3333, 0.5, 0.3764], ["N", 0.5, 0.8333, 0.3764], ["N", 0.5, 0.3333, 0.3764], ["N", 0.6667, 0.6667, 0.3764], ["N", 0.8333, 1.0, 0.3764], ["N", 0.6667, 0.1667, 0.3764], ["N", 0.8333, 0.5, 0.3764], ["N", 0.0, 0.8333, 0.3764], ["N", 1.0, 0.3333, 0.3764], ["H", 0.3333, 1.0, 0.3538], ["H", 0.1667, 0.1667, 0.3538], ["H", 0.3333, 0.5, 0.3538], ["H", 0.5, 0.8333, 0.3538], ["H", 0.6667, 0.6667, 0.3538], ["H", 0.6667, 0.1667, 0.3538], ["H", 0.8333, 0.5, 0.3538], ["H", 0.0, 0.8333, 0.3538], ["H", 1.0, 0.3333, 0.3538], ["Ga", 0.997, 0.4963, 0.001], ["Ga", 0.1578, 0.8267, 0.0], ["Ga", 0.9995, 0.9992, 0.0002], ["Ga", 0.1656, 0.3344, 0.0005], ["Ga", 0.3326, 0.6671, 0.9994], ["Ga", 0.3334, 0.1699, 0.9987], ["Ga", 0.4967, 0.5027, 0.0004], ["Ga", 0.6658, 0.8349, 0.9991], ["Ga", 0.4975, 0.002, 0.999], ["Ga", 0.6667, 0.3323, 0.0003], ["Ga", 0.8278, 0.6651, 0.0002], ["Ga", 0.8301, 0.1636, 0.9992], ["N", 0.165, 0.6646, 0.0137], ["N", 0.3273, 0.9972, 0.0127], ["N", 0.1667, 0.168, 0.0136], ["N", 0.3306, 0.5012, 0.0147], ["N", 0.4986, 0.8353, 0.0133], ["N", 0.5002, 0.3359, 0.0137], ["N", 0.6635, 0.6681, 0.0139], ["N", 0.8324, 0.9992, 0.0143], ["N", 0.6639, 0.1647, 0.0143], ["N", 0.832, 0.4995, 0.0145], ["N", 0.9959, 0.8309, 0.0145], ["N", 0.9974, 0.331, 0.0143], ["Ga", 0.1668, 0.6665, 0.0572], ["Ga", 0.3327, 0.9997, 0.0566], ["Ga", 0.1669, 0.1669, 0.057], ["Ga", 0.333, 0.5003, 0.0575], ["Ga", 0.5002, 0.834, 0.0567], ["Ga", 0.5001, 0.3337, 0.057], ["Ga", 0.6664, 0.6673, 0.0572], ["Ga", 0.8331, 0.0, 0.0571], ["Ga", 0.6665, 0.1662, 0.0572], ["Ga", 0.833, 0.4999, 0.0574], ["Ga", 0.9994, 0.8331, 0.0574], ["Ga", 0.9994, 0.3327, 0.0573], ["N", 0.0, 0.5, 0.0715], ["N", 0.1667, 0.8333, 0.0715], ["N", 0.0, 0.0, 0.0715], ["N", 0.1667, 0.3333, 0.0715], ["N", 0.3333, 0.6667, 0.0715], ["N", 0.3333, 0.1667, 0.0715], ["N", 0.5, 0.5, 0.0715], ["N", 0.6667, 0.8333, 0.0715], ["N", 0.5, 0.0, 0.0715], ["N", 0.6667, 0.3333, 0.0715], ["N", 0.8333, 0.6667, 0.0715], ["N", 0.8333, 0.1667, 0.0715], ["Ga", 0.0, 0.5, 0.1148], ["Ga", 0.1667, 0.8333, 0.1148], ["Ga", 0.0, 0.0, 0.1148], ["Ga", 0.1667, 0.3333, 0.1148], ["Ga", 0.3333, 0.6667, 0.1148], ["Ga", 0.3333, 0.1667, 0.1148], ["Ga", 0.5, 0.5, 0.1148], ["Ga", 0.6667, 0.8333, 0.1148], ["Ga", 0.5, 0.0, 0.1148], ["Ga", 0.6667, 0.3333, 0.1148], ["Ga", 0.8333, 0.6667, 0.1148], ["Ga", 0.8333, 0.1667, 0.1148], ["N", 0.1667, 0.6667, 0.129], ["N", 0.3333, 1.0, 0.129], ["N", 0.1667, 0.1667, 0.129], ["N", 0.3333, 0.5, 0.129], ["N", 0.5, 0.8333, 0.129], ["N", 0.5, 0.3333, 0.129], ["N", 0.6667, 0.6667, 0.129], ["N", 0.8333, 1.0, 0.129], ["N", 0.6667, 0.1667, 0.129], ["N", 0.8333, 0.5, 0.129], ["N", 0.0, 0.8333, 0.129], ["N", 1.0, 0.3333, 0.129], ["Ga", 0.1667, 0.6667, 0.1722], ["Ga", 0.3333, 1.0, 0.1722], ["Ga", 0.1667, 0.1667, 0.1722], ["Ga", 0.3333, 0.5, 0.1722], ["Ga", 0.5, 0.8333, 0.1722], ["Ga", 0.5, 0.3333, 0.1722], ["Ga", 0.6667, 0.6667, 0.1722], ["Ga", 0.8333, 1.0, 0.1722], ["Ga", 0.6667, 0.1667, 0.1722], ["Ga", 0.8333, 0.5, 0.1722], ["Ga", 0.0, 0.8333, 0.1722], ["Ga", 1.0, 0.3333, 0.1722], ["N", 0.0, 0.5, 0.1863], ["N", 0.1667, 0.8333, 0.1863], ["N", 0.0, 0.0, 0.1863], ["N", 0.1667, 0.3333, 0.1863], ["N", 0.3333, 0.6667, 0.1863], ["N", 0.3333, 0.1667, 0.1863], ["N", 0.5, 0.5, 0.1863], ["N", 0.6667, 0.8333, 0.1863], ["N", 0.5, 0.0, 0.1863], ["N", 0.6667, 0.3333, 0.1863], ["N", 0.8333, 0.6667, 0.1863], ["N", 0.8333, 0.1667, 0.1863], ["Ga", 0.0, 0.5, 0.2296], ["Ga", 0.1667, 0.8333, 0.2296], ["Ga", 0.0, 0.0, 0.2296], ["Ga", 0.1667, 0.3333, 0.2296], ["Ga", 0.3333, 0.6667, 0.2296], ["Ga", 0.3333, 0.1667, 0.2296], ["Ga", 0.5, 0.5, 0.2296], ["Ga", 0.6667, 0.8333, 0.2296], ["Ga", 0.5, 0.0, 0.2296], ["Ga", 0.6667, 0.3333, 0.2296], ["Ga", 0.8333, 0.6667, 0.2296], ["Ga", 0.8333, 0.1667, 0.2296], ["N", 0.1667, 0.6667, 0.2438], ["N", 0.3333, 1.0, 0.2438], ["N", 0.1667, 0.1667, 0.2438], ["N", 0.3333, 0.5, 0.2438], ["N", 0.5, 0.8333, 0.2438], ["N", 0.5, 0.3333, 0.2438], ["N", 0.6667, 0.6667, 0.2438], ["N", 0.8333, 1.0, 0.2438], ["N", 0.6667, 0.1667, 0.2438], ["N", 0.8333, 0.5, 0.2438], ["N", 0.0, 0.8333, 0.2438], ["N", 1.0, 0.3333, 0.2438], ["H", 0.3333, 1.0, 0.2663], ["H", 0.1667, 0.1667, 0.2663], ["H", 0.3333, 0.5, 0.2663], ["H", 0.5, 0.8333, 0.2663], ["H", 0.6667, 0.6667, 0.2663], ["H", 0.6667, 0.1667, 0.2663], ["H", 0.8333, 0.5, 0.2663], ["H", 0.0, 0.8333, 0.2663], ["H", 1.0, 0.3333, 0.2663], ["O", 0.6891, 0.4961, 0.7162], ["Y", 0.52, 0.3633, 0.9335], ["Zr", 0.6726, 0.1746, 0.9317], ["O", 0.2774, 0.1595, 0.7763], ["Zr", 0.9608, 0.6339, 0.9379], ["O", 0.0119, 0.6677, 0.8946], ["O", 0.475, 0.5021, 0.9597], ["Y", 0.8024, 0.8834, 0.8135], ["O", 0.841, 0.6553, 0.6605], ["O", 0.4154, 0.9842, 0.7084], ["O", 0.984, 0.6549, 0.7125], ["O", 0.6704, 0.9699, 0.715], ["Y", 0.3284, 0.0166, 0.7494], ["O", 0.9944, 0.9897, 0.9599], ["Zr", 0.0372, 0.5033, 0.8747], ["N", 0.3929, 0.4779, 0.7741], ["O", 0.8584, 0.3628, 0.7151], ["Y", 0.1748, 0.2361, 0.8774], ["O", 0.4029, 0.8794, 0.838], ["O", 0.9734, 0.4704, 0.6605], ["O", 0.1613, 0.9199, 0.8342], ["O", 0.617, 0.4544, 0.8434], ["Y", 0.7181, 0.3348, 0.7533], ["Zr", 0.6893, 0.3498, 0.8713], ["O", 0.462, 0.6705, 0.8986], ["N", 0.9921, 0.0324, 0.8479], ["Zr", 0.4817, 0.8642, 0.69], ["Y", 0.67, 0.6572, 0.6889], ["O", 0.6648, 0.3299, 0.662], ["O", 0.1482, 0.4527, 0.7193], ["O", 0.6866, 0.012, 0.9085], ["Y", 0.8308, 0.1065, 0.8681], ["O", 0.9065, 0.482, 0.7804], ["O", 0.0291, 0.319, 0.8586], ["O", 0.3658, 0.9012, 0.9012], ["N", 0.978, 0.1509, 0.7147], ["Zr", 0.9638, 0.8541, 0.7508], ["O", 0.8267, 0.7344, 0.7821], ["O", 0.1184, 0.8099, 0.766], ["O", 0.5093, 0.6091, 0.7215], ["O", 0.2039, 0.841, 0.6581], ["Y", 0.2766, 0.9884, 0.9335], ["N", 0.8302, 0.1622, 0.9574], ["O", 0.6706, 0.8489, 0.9581], ["O", 0.3534, 0.3735, 0.9058], ["O", 0.1868, 0.0279, 0.8928], ["O", 0.3506, 0.7151, 0.7191], ["Y", 0.5882, 0.0191, 0.8092], ["Y", 0.6498, 0.6377, 0.8737], ["N", 0.1719, 0.3528, 0.6652], ["Y", 0.1833, 0.1693, 0.6888], ["O", 0.1555, 0.2826, 0.8072], ["Y", 0.9836, 0.3413, 0.8108], ["Zr", 0.1511, 0.0974, 0.8127], ["O", 0.3447, 0.6703, 0.9584], ["O", 0.1283, 0.7994, 0.9581], ["O", 0.8351, 0.7315, 0.8438], ["Zr", 0.4995, 0.1654, 0.6842], ["Zr", 0.8355, 0.4934, 0.6873], ["O", 0.6636, 0.3169, 0.9596], ["Y", 0.437, 0.7016, 0.7621], ["Y", 0.1646, 0.2933, 0.7568], ["N", 0.8519, 0.8381, 0.7133], ["Zr", 0.9927, 0.3179, 0.6888], ["O", 0.1999, 0.6206, 0.8477], ["Y", 0.0774, 0.5801, 0.7456], ["Y", 0.0465, 0.8325, 0.6838], ["O", 0.5977, 0.1674, 0.8469], ["Y", 0.2173, 0.7749, 0.8074], ["Zr", 0.9906, 0.3187, 0.9342], ["O", 0.8512, 0.1582, 0.661], ["O", 0.8753, 0.4506, 0.8443], ["Zr", 0.4378, 0.4019, 0.8114], ["O", 0.66, 0.8354, 0.6628], ["O", 0.9562, 0.2651, 0.7657], ["O", 0.4922, 0.0101, 0.9573], ["O", 0.8444, 0.8446, 0.8997], ["O", 0.532, 0.2035, 0.9027], ["O", 0.3634, 0.6833, 0.6623], ["Zr", 0.0043, 0.8787, 0.8693], ["O", 0.9897, 0.4906, 0.9592], ["O", 0.5271, 0.0227, 0.6587], ["Zr", 0.8372, 0.9886, 0.6885], ["O", 0.5003, 0.2338, 0.7268], ["O", 0.6844, 0.4953, 0.9006], ["O", 0.3168, 0.2174, 0.8409], ["O", 0.8165, 0.1202, 0.8191], ["O", 0.9872, 0.1565, 0.9083], ["Zr", 0.8049, 0.0693, 0.7538], ["Zr", 0.4995, 0.4297, 0.7429], ["N", 0.5936, 0.4052, 0.7825], ["O", 0.4546, 0.571, 0.8391], ["O", 0.3476, 0.1772, 0.9583], ["O", 0.004, 0.9959, 0.6608], ["O", 0.3478, 0.165, 0.661], ["O", 0.1503, 0.9917, 0.7197], ["O", 0.8194, 0.6484, 0.9597], ["O", 0.2192, 0.6075, 0.7812], ["O", 0.3986, 0.9048, 0.7795], ["O", 0.3145, 0.3378, 0.718], ["Y", 0.4919, 0.8424, 0.9296], ["O", 0.6716, 0.1331, 0.7663], ["Zr", 0.3266, 0.5233, 0.6923], ["Zr", 0.8463, 0.9717, 0.9339], ["Zr", 0.4192, 0.7174, 0.8568], ["O", 0.1669, 0.3589, 0.9594], ["O", 0.1536, 0.4797, 0.9079], ["O", 0.9708, 0.0158, 0.7765], ["Zr", 0.3263, 0.5054, 0.9327], ["Y", 0.7917, 0.5544, 0.8093], ["N", 0.8393, 0.3263, 0.903], ["Y", 0.3759, 0.0379, 0.8645], ["O", 0.4823, 0.5097, 0.6633], ["O", 0.6343, 0.8535, 0.8476], ["O", 0.659, 0.8883, 0.7793]]}, "definitions": "The barrier for holes is the channel's valence edge less the insulator's, and that for electrons is the insulator's conduction edge less the channel's. By our own rule, the glass's valence edge passes over one filled level for every 20 anions, which in oxides usually puts it 0.2 to 0.7 eV under the highest, and with nitrogen can put it further. Its conduction edge passes over up to as many empty levels that are spread over fewer than ten atoms.", "run_times": ["r²SCAN and HSE06 on the channel's crystal (4 atoms): 11 s on 16 vCPUs (Intel Xeon).", "melt, quench and vibrations of the glass with PET-MAD, 6 runs (96 atoms): 1,442 to 2,959 s each on 4 vCPUs (AMD EPYC).", "r²SCAN relaxation of the glass in the DFT code, 6 runs (96 atoms): 143 to 380 s each on 16 vCPUs (AMD EPYC, Intel Xeon).", "levels of the glass in the DFT code, once with HSE06 and twice with dielectric-dependent PBE0, 6 runs (96 atoms): 178 to 672 s each on 16 vCPUs (AMD EPYC, Intel Xeon).", "melt and quench of the insulator on the channel with PET-MAD, 10 runs (283 atoms): 654 to 1,534 s each on 16 vCPUs (AMD EPYC, Intel Xeon).", "r²SCAN relaxation of the stack in the DFT code, 10 runs (373 atoms): 397 to 1,052 s each on 16 vCPUs (AMD EPYC, Intel Xeon)."]}